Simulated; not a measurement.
{"formula": "Ni2In3", "space_group": "P-3m1", "property": "surface energy and work function", "of": {"face": "(1 0 -1 0)", "terminations": ["In, with NiIn at 1.27 Å beneath it as cut", "NiIn, with NiIn at 1.27 Å beneath it as cut"]}, "method": {"name": "r²SCAN on a slab", "program": "dft", "known_error": "In our r²SCAN tests, work functions were 0.2 eV too low on average and up to 0.7 (37 faces of 16 crystals), and five elements' mean surface energies within 21% of measurement; compounds' are untested."}, "notes": ["The slab has no spin, so any moment that Ni would take up at the face is left out.", "The surface stress is rough: in our test on one face of a metal, it went from 0.8 to 1.9 N/m with the mesh and the thickness.", "The cut breaks 21.6 Ni–In (2.64 to 2.77 Å), 17.3 In–In (2.97 to 3.15 Å) and 4.3 Ni–Ni (2.94 Å) bonds per nm², for the two new faces together.", "The slab's two sides differ, so its energy and stress are their means, and any pair of numbers is in the order of the terminations.", "The slab is bare and stoichiometric. A learned potential (PET-OMat) chose its cut and starting positions, from which r²SCAN relaxed it, with its middle held. A reconstruction may have been missed, and no other thickness was tried."], "values": {"mean_surface_energy_J_per_m2": 1.2, "work_function_eV": [4.14, 4.25], "mean_tensile_surface_stress_averaged_over_directions_N_per_m": 1.5, "outer_atoms_move_out_from_slab_middle_A": [{"In": 0.03}, {"Ni": -0.22, "In": -0.01}]}, "structure": {"cell": {"a": 4.384, "c": 5.286}, "sites": [["Ni", "2d", "1/3", "2/3", 0.1413], ["In", "1a", 0, 0, 0], ["In", "2d", "1/3", "2/3", 0.6466]], "relaxed_in": "r²SCAN", "starting_structure": "a measured one from the Crystallography Open Database", "slab": {"atoms": 20, "thickness_A": 15.2, "surface_cell": {"a": 4.38, "b": 5.29, "gamma": 90.0}}}, "ground_state": {"method": "r²SCAN", "program": "dft", "energy_above_hull_meV_per_atom": 0, "magnetic_order": "none"}, "notes_on_the_results": {"notes": ["Another cut of this face gives 1.19 J/m²."]}, "run_times": {"this_property": ["The learned potential PET-OMat, screening and relaxations of candidate slabs, 3 runs (at most 112 atoms): from 27 s (1 face) to 3.2 min (12 faces) on 16 vCPUs (AMD EPYC), summing to 4.3 min.", "r²SCAN relaxation in a fixed cell, 4 runs (cell with vacuum): from 20 s (15 atoms, 81 k-points, 4 steps) to 4.9 min (40 atoms, 35 k-points, 6 steps) on 16 vCPUs, summing to 11 min.", "r²SCAN single point, 4 runs: from 38 s (20 atoms, 143 k-points, cell with vacuum) to 80 s (40 atoms, 77 k-points, cell with vacuum) on 16 vCPUs (AMD EPYC), summing to 3.7 min.", "r²SCAN single point, 4 runs: from 16 s (5 atoms, 13×13×13 k-mesh) to 94 s (5 atoms, 2,640 k-points) on 4 vCPUs (AMD EPYC), summing to 3.8 min.", "Together these used 5.2 vCPU-hours.", "These runs were for 4 cuts of its faces together."]}}